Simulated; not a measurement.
{"formula": "V12CrSi3", "space_group": "Pmmm", "property": "surface energy and work function", "of": {"face": "(0 0 1)", "terminations": ["half a plane of V, with V2Si at 1.15 Å beneath it as cut", "half a plane of V, with V2Si at 1.19 Å and V at 2.39 Å beneath it as cut"]}, "method": {"name": "r²SCAN on a slab", "program": "dft", "known_error": "In our r²SCAN tests on four faces of Fe and Ni, work functions were 0.25 to 1.0 eV too low, and Fe's mean surface energy matched measurement; other magnets' are untested."}, "notes": ["The slab was started in the crystal's magnetic order, and no other was tried at the face.", "The surface stress is rough: in our test on one face of a metal, it went from 0.8 to 1.9 N/m with the mesh and the thickness.", "The moments are sizes, for each element's outermost atoms, however deep those lie. Each is within a sphere whose radius is about 0.4 of its atom's shortest bond, so a change in that bond at the face changes the value by that alone.", "The cut leaves half of one plane on each side, and a face that ends in a whole plane can have very different values.", "The cut breaks 41.0 V–V (2.34 to 2.89 Å) and 27.4 V–Si (2.61 to 2.62 Å) bonds per nm², for the two new faces together.", "The slab's two sides differ, so its energy and stress are their means, and any pair of numbers is in the order of the terminations.", "The slab is bare and stoichiometric. A learned potential (PET-OMat) chose its cut and starting positions, from which r²SCAN relaxed it, with its middle held. A reconstruction may have been missed, and no other thickness was tried.", "The remaining notes are on the crystal's structure and ground state.", "r²SCAN puts the magnetic metals Cr, Fe and Co too low in energy beside many of their compounds, so one that has been made can seem unstable, most of all where that element is among its competing phases.", "r²SCAN can give a metal moments that are too large, or that the real one lacks, and can choose the wrong order."], "structure": {"cell": {"a": 4.668, "b": 4.697, "c": 9.347}, "sites": [["V", "2i", 0.2534, 0, 0], ["V", "2j", 0.2523, 0, 0.5], ["V", "2r", 0, 0.5, 0.1216], ["V", "2r", 0, 0.5, 0.3724], ["V", "4v", 0.5, 0.2545, 0.2487], ["Cr", "1f", 0.5, 0.5, 0], ["Si", "1h", 0.5, 0.5, 0.5], ["Si", "2q", 0, 0, 0.2511]], "relaxed_in": "r²SCAN", "starting_structure": "a calculated one from the Alexandria database", "slab": {"atoms": 64, "thickness_A": 18.7, "surface_cell": {"a": 6.62, "b": 6.62, "gamma": 90.3}}}, "values": {"mean_surface_energy_J_per_m2": 2.64, "work_function_eV": [3.74, 3.76], "mean_tensile_surface_stress_averaged_over_directions_N_per_m": 1.9, "outer_atoms_move_out_from_slab_middle_A": [{"V": 0.02}, {"V": 0.01}], "moment_within_spheres_of_topmost_atoms_μB": [{"Cr": 1.03}, {"Cr": 0.95}], "their_moment_within_spheres_in_the_crystal_μB": [{"Cr": 1.2}, {"Cr": 1.2}]}, "ground_state": {"method": "r²SCAN", "program": "dft", "energy_above_hull_meV_per_atom": 15, "magnetic_order": "ferrimagnetic"}, "notes_on_the_results": {"notes": ["Another cut of this face gives 2.59 J/m², as the mean of its two sides."]}, "run_times": {"this_property": ["The learned potential PET-OMat, first guess at the structure, which DFT may not use (16 atoms): 8 s on 4 vCPUs (AMD EPYC).", "The learned potential PET-OMat, screening and relaxations of candidate slabs, 3 runs (at most 96 atoms): from 49 s (1 face) to 4.3 min (15 faces) on 16 vCPUs (Intel Xeon), summing to 7.1 min.", "r²SCAN relaxation in a fixed cell, 6 runs (spin-polarised, cell with vacuum): from 2.5 min (32 atoms, 64 k-points, 5 steps) to 16 min (96 atoms, 16 k-points, 9 steps) on 16 vCPUs (Intel Xeon), summing to 51 min.", "r²SCAN single point, 11 runs (spin-polarised): from 49 s (16 atoms, 1,008 k-points) to 12 min (64 atoms, 81 k-points, cell with vacuum) on 16 vCPUs (Intel Xeon), summing to 48 min.", "Together these used 28 vCPU-hours.", "These runs were for 6 cuts of its faces together."]}}